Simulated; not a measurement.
{"what": "Modifying a surface, as before an etch: added HCl, on a rearranged form of amorphous SiO₂ with OH", "coverage": "2 HCl molecules in the cell, which is 1.4 per nm²", "series": "The coverage changes, through 1, 2, 4, 6 and 8 in the cell.", "method": "Plane-wave PAW DFT in our DFT code, with a smooth cutoff centred on 570 eV, a Γ-centred 2×2 mesh, a dipole correction, and Gaussian smearing of 0.02 eV, extrapolated to zero. Slabs and gases were relaxed in r²SCAN+rVV10. RPBE, rev-vdW-DF2 and HSE06 are single points on the r²SCAN+rVV10 structures and lattice, and of those only rev-vdW-DF2 has dispersion. The cell keeps the untreated lattice, so a modified layer can be strained. Energies have no zero-point, thermal or spin–orbit terms, and none is a barrier. Each slab's energy had a search for lower electronic states, spin-polarised ones included (a lighter one in HSE06). Each gas is the lowest of a few shapes, in each functional's own lowest spin, which needn't be the measured ground state.", "starting_surface": "H₁₂O₆₀Si₂₉, over 145.1 Å². The slab was cut from a glass that the learned potential PET-MAD-S 1.6 quenched from the melt, and that r²SCAN+rVV10 relaxed to zero stress. Its lower part is held, and the cut bonds there are capped with H or OH. That potential chose which silanols to condense, and annealed the top, and r²SCAN+rVV10 then chose among several forms. This is one patch of 1.5 nm² of one glass, whose sites differ from each other and from other patches'. It has strained small rings, and hollows about 5 Å deep. All that, and any count in its name, describes the surface as it was first made. A further search with nothing added, on learned potentials and then in DFT, found a rearranged form, which is the start here. Its energy against the first, in eV a cell, is -1.62 in r²SCAN+rVV10, -2.00 in RPBE and -1.62 in rev-vdW-DF2. Back bonds broken: 3 Si–O. New ones: 2 Si–O. Atoms other than H, N, O, S and halogens that lie over 1.2 Å from the first places that they best match: 4 Si (up to 2.2 Å). Its top, from which heights count, lies 0.6 Å above the first form's. A real surface needn't have this form.", "search": "Basin hopping with short anneals, on the learned potentials PET-MAD-XS and PET-MAD-S (1.6), which have no spin, tried 3,295 structures, with the added atoms on the surface, in its bonds and beneath it. From the lowest, 200 more were tried on another learned potential. The lowest from a search that began on the surface as it was first made was a start and a candidate too. The lowest structures with other added elements were also tried here, first on a learned potential. The surface's own atoms could move, but none was added or lost. A structure didn't count if a molecule had come off (but for a hydride that hydrogen bonds hold), if two like added atoms had bonded, if one lay among the held atoms, or if it stood over 6 Å above the starting top. DFT calculated 21 of them and relaxed 20, with PET-MAD-S choosing the optimiser's steps. The lowest in this cell needn't be the real surface's form, nor one that it can reach.", "known_errors": "This surface's values haven't been checked against measurements. On elemental metals, r²SCAN+rVV10 overbound 14 measured adatoms by a mean 12% of their bonds (0.41 eV), and RPBE erred by 5%. Against nine measured enthalpies of reactions among main-group gases, the bare electronic energies were off by a mean 2% (0.16 eV) in r²SCAN+rVV10, 8% in RPBE, 5% in rev-vdW-DF2 and 2% in HSE06. Against four of tungsten's fluorides, which also lack spin–orbit coupling, r²SCAN+rVV10 overbound by a mean 7% (0.9 eV). Removal energies haven't been checked against measurements, and aren't etch rates. They can jump by several eV between coverages, with how well the hole heals. Of about 1,600 whose remaining atoms another calculation also reached, a fifth were over 10% lower with the rest in its lowest known form. RPBE's removal energies can be far below the others'. In one test each on Si, TiN and HfO₂, relaxing the slabs in RPBE at its own volume raised them by 1, 5 and 19% (up to 0.65 eV), which closed under a fifth of that difference. A second search, twice as hard and from another seed, ended over 0.05 eV a cell above or below the first in 3 of 78 plain overlayers, and in 33 of 76 rebuilt layers. Those 33 differed by a median 3% of the mean reaction energy (0.04 eV), and four by over 10%. On the same structures and one k-point, VASP differed from our DFT code by a mean 0.7% in both 173 reaction energies (0.01 eV) and 100 removal energies (0.03 eV). Lower structures can still have been missed. A rebuilt layer's shift of levels depends on the structure that its search ended in, which all the methods share. In 76 such layers a second search moved it by a mean 22% (0.24 eV) in r²SCAN+rVV10, and by up to 2 eV, with a change of sign. It moved 78 plain overlayers' shifts by a mean 4%, and seven of those by 0.05 to 0.5 eV.", "lowest_structure_in_r²SCAN+rVV10": "Back bonds broken in the cell: 2. Added atoms that lie beneath a neighbour, other than H on N, O or a halogen: 0. Atoms other than H, N, O, S and halogens that lie over 1.2 Å from the starting places that they best match: 1 Si (up to 2.2 Å). Still whole: 0 of the 2 HCl. New bonds to the starting surface's terminal groups aren't counted, though those can take part. Formed, and still on the surface: 1 H₂O.", "reaction_energies_eV (negative is downhill)": [{"reaction": "HCl(g) → HCl(surface, split or whole)", "mean_from_the_starting_surface": {"r²SCAN+rVV10": -0.69, "RPBE": -0.29, "rev-vdW-DF2": -0.65, "HSE06": -0.49}, "methods_on_its_sign": "they agree", "mean_from_1_to_2_in_the_cell": {"r²SCAN+rVV10": -0.7, "RPBE": -0.2, "rev-vdW-DF2": -0.67, "HSE06": -0.44}}], "taking_off_an_atom": {"about": "The energy to take one atom of the surface into the gas, alone or with ligands from within 5 Å. PET-MAD-S ranked up to 12 unlike atoms that have enough within that reach, mostly with only their own and the nearest others, and DFT relaxed what the easiest of those left behind. That had no further search, so each value is an upper bound on its reaction's energy in this cell. A lone atom was taken from a modified site. Bonds and moves are net changes, since a like atom can drop into the hole. Only these products were tried.", "from_this_surface": [{"leaves_as": "H₂O(g)", "its_unpaired_electrons_in_r²SCAN+rVV10": 0, "energy_eV": {"r²SCAN+rVV10": 0.9, "RPBE": 0.33, "rev-vdW-DF2": 0.86, "HSE06": 0.61}, "methods_on_the_sign": "they agree", "its_ligands": "It had 2 of its 2 ligands already.", "atoms_tried": 12, "largest_move_of_the_rest_Å": 1.18}]}, "the_modified_layer": {"about": "All in r²SCAN+rVV10, as means over each group. For the surface's own atoms, two numbers are the values before and after the modification. Bonds are judged by distance. A back bond joins two of the starting surface's atoms, other than H and terminal groups, and counts as broken once it's 25% longer or another atom has gone into it. ICOHP (more negative for a stronger covalent bond, and not a bond energy) and the bond order ICOBI come from our DFT code's own, still provisional projection, and compare only between bonds of the same elements. Bader's charges are left out where their basins are in doubt. Löwdin's depend on the projection, and show only trends.", "added_atoms": [{"atoms": "2 Cl, bonded to 1 Si", "height_over_those_Å": 1.49, "Bader_charge_e": -0.78, "Löwdin_charge_e": -0.23, "Cl–Si": {"length_Å": 2.025, "ICOHP_eV": -8.22, "ICOBI": 0.91}}, {"atoms": "2 H, bonded to 1 O", "height_over_those_Å": -0.25, "Bader_charge_e": 0.63, "Löwdin_charge_e": 0.42, "H–O": {"length_Å": 0.969, "ICOHP_eV": -9.3, "ICOBI": 0.77}}], "lowest_and_highest_added_atom_over_the_starting_top_Å": [-2.49, 0.06], "mean_distance_to_the_nearest_like_added_atom_Å": {"H": 2.44, "Cl": 5.93}, "the_surface's_atoms": [{"atoms": "2 O, bonded to 1 H of the added atoms", "rise_Å": 0.49, "Bader_charge_e": [-1.68, -1.45], "change_of_Löwdin_charge_e": 0.08, "back_bonds_an_atom": {"before": 2.0, "kept": 1.0, "broken": 1.0}, "kept_back_bonds": {"to": "Si", "length_Å": [1.626, 1.638], "ICOHP_eV": [-8.94, -8.82], "ICOBI": [0.748, 0.755]}}, {"atoms": "2 Si, bonded to 1 Cl of the added atoms", "rise_Å": -0.12, "Bader_charge_e": [3.35, 3.29], "change_of_Löwdin_charge_e": -0.16, "back_bonds_an_atom": {"before": 3.0, "kept": 2.0, "broken": 1.0}, "kept_back_bonds": {"to": "O", "length_Å": [1.634, 1.623], "ICOHP_eV": [-8.71, -8.7], "ICOBI": [0.738, 0.75]}}], "broken_back_bonds_in_the_cell": 2, "held_by_hydrogen_bonds_alone": {"H₂O": 1}}, "levels_eV": {"about": "The edges are the highest filled and lowest empty levels on the mesh, from the vacuum over the top face. The whole slab's are often states of its untreated back, so the upper half's take only levels with a third or more of their weight above about the starting slab's middle, and can jump by 1 eV or more as a level crosses that share. They are a thin slab's, which may be surface states, and aren't the bulk's ionisation energy or electron affinity.", "edges": {"r²SCAN+rVV10": {"before": {"whole_slab": [-8.07, -1.61], "upper_half": [-8.07, -1.61]}, "after": {"whole_slab": [-8.54, -2.21], "upper_half": [-8.54, -2.21]}}, "HSE06": {"before": {"whole_slab": [-9.01, -1.45], "upper_half": [-9.01, -1.45]}, "after": {"whole_slab": [-9.38, -2.01], "upper_half": [-9.38, -2.01]}}}, "rise_of_the_vacuum_level_over_the_held_atoms'_potential": {"r²SCAN+rVV10": 0.67, "RPBE": 0.66, "rev-vdW-DF2": 0.65, "HSE06": 0.67}}, "other_structures": {"others_that_r²SCAN+rVV10_relaxed_to_within_0.01_to_0.2_eV_a_cell": 7, "some_with_other_sites_or_bonds (which needn't be the next lowest)": [{"r²SCAN+rVV10_energy_above_this_one_eV_a_cell": 0.17, "added_atoms": "2 H bonded to 1 O; 1 Cl bonded to 1 Si; 1 Cl held by hydrogen bonds alone. Broken bonds of the surface's own: 1."}, {"r²SCAN+rVV10_energy_above_this_one_eV_a_cell": 0.42, "added_atoms": "2 Cl bonded to 1 H; 2 H bonded to 1 Cl. Broken bonds of the surface's own: 0."}]}, "structure": {"about": "Relaxed in r²SCAN+rVV10, in Cartesian Å, and without its 49 deepest atoms.", "cell": [[12.048, 0.0, 0.0], [-0.184, 12.041, 0.0], [0.0, 0.0, 30.0]], "added": ["Cl 2.66 6.26 13.20", "Cl 11.93 1.21 11.82", "H 7.96 3.35 11.58", "H 10.05 4.22 10.65"], "others": ["O 7.36 2.58 11.63", "O 7.54 6.37 11.58", "H 4.99 4.37 11.56", "O 0.52 7.56 11.55", "H 8.43 1.28 11.51", "Si 2.11 7.20 11.50", "H 6.89 7.08 11.45", "O 5.65 8.50 11.33", "O 9.03 0.52 11.32", "O 3.00 8.53 11.31", "H 8.07 10.81 11.30", "H 6.45 9.10 11.27", "O 4.83 3.50 11.18", "O 9.29 4.61 11.09", "O 7.77 9.96 10.93", "O 9.99 7.22 10.79", "O 4.36 10.74 10.77", "Si 6.06 2.62 10.63", "Si 4.34 9.13 10.63", "Si 8.80 6.11 10.63", "Si 10.43 0.71 10.55", "O 5.53 1.11 10.45", "Si 11.50 7.55 10.32", "O 2.36 6.20 10.24", "H 7.98 10.02 9.99", "O 10.55 11.33 9.87", "Si 4.63 11.92 9.70", "O 11.66 8.98 9.59", "O 10.39 1.91 9.45", "O 11.95 6.33 9.32", "O 6.58 3.18 9.19", "O 3.40 0.35 9.08", "O 8.38 6.03 9.05", "O 4.27 8.82 9.03", "Si 1.43 5.94 8.94", "Si 11.49 10.44 8.92", "O 0.84 11.21 8.72", "O 5.58 11.35 8.49", "O 1.59 4.40 8.48", "O 6.66 7.94 8.45", "O 7.70 0.95 8.23", "Si 2.08 0.27 8.16", "O 8.13 10.46 8.11", "O 1.42 1.75 8.10", "Si 7.39 2.53 7.97", "Si 7.94 7.09 7.94", "Si 10.23 2.39 7.92", "Si 5.20 8.25 7.85", "O 8.84 3.22 7.78", "O 1.85 6.97 7.76", "Si 6.99 11.56 7.72", "O 9.20 8.09 7.72"]}, "beyond_DFT": {"method": "The RPA is exact exchange and the random-phase approximation's correlation on PBEsol's orbitals, in our DFT code, as single points without spin on the r²SCAN+rVV10 structures, and rSE adds renormalised single excitations. The slabs have one shifted k-point, or 2×2 where that needed a large correction, and 10 Å or more of vacuum, and the response a cutoff of 200 eV, with our DFT code's own corrections for the mesh and that cutoff. A 2×2 mesh moved three such energies by at most 2%, and six with large corrections by 1 to 22% (about 0.02 eV at most). 400 eV moved three on Si(100) by about 1%. These values haven't been checked against measurements.", "k_mesh": "1×1", "reaction": "HCl(g) → HCl(surface, split or whole)", "mean_from_the_starting_surface_eV": {"RPA": -0.49, "RPA+rSE": -0.58}}, "run_times": ["r²SCAN+rVV10 relaxation of the starting surface in our DFT code, with other functionals' single points, 2 runs (101 atoms): 621 to 780 s each on 16 vCPUs (AMD EPYC).", "r²SCAN+rVV10 relaxations of a gas in our DFT code, with other functionals' single points, 2 runs (2 to 3 atoms): 291 to 800 s each on 8 vCPUs (AMD EPYC).", "relaxations with the treatment undone, on the learned potential PET-MAD-S (1.6): 28 s on 16 vCPUs (Intel Xeon 6975P-C).", "HSE06 single points in our DFT code, from r²SCAN+rVV10's states, 2 runs (101 to 105 atoms): 789 to 2,858 s each on 32 vCPUs (Intel Xeon).", "basin hopping on the learned potentials PET-MAD-XS and PET-MAD-S (1.6), 2 runs (105 atoms): 1,059 to 1,245 s each on 16 vCPUs (Intel Xeon).", "random changes to structures, with no calculation: 9 s on 4 vCPUs (AMD EPYC).", "relaxations with a learned potential, and not DFT, 3 runs (105 atoms): 2 to 35 s each on one shared H100.", "r²SCAN+rVV10 relaxations of a coverage's candidates in our DFT code, with other functionals' single points (105 atoms): 2,189 s on 16 vCPUs (AMD EPYC).", "r²SCAN+rVV10 relaxations of the surfaces that products leave behind, in our DFT code, with other functionals' single points (102 atoms): 2,653 s on 16 vCPUs (AMD EPYC 9755).", "the RPA on PBEsol's orbitals, in our DFT code, 3 runs (2 to 105 atoms): 12 to 70 s each on one H100."]}